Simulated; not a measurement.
{"formula": "Mo3Co2N", "space_group": "P4_132", "property": "phonon-limited electrical resistivity", "method": {"name": "An attempt at harmonic phonons and their coupling to each spin's electrons by linear response in PBEsol, without spin–orbit coupling, and then at the Boltzmann equation with the spins held as they came out, whose result our own script scales to the converged plasma energies", "program": "dft"}, "notes": ["Magnons and disorder of the spins are left out. They add to the resistivity and mix the two spins' currents, the more so the nearer the ordering temperature is, which isn't calculated here.", "These numbers are for spins that are held in order, which can itself make directions differ. If the real crystal orders only below 300 K, or not at all, then at 300 K its current isn't polarised, and any disordered moments may scatter more than the phonons do.", "It's in PBEsol since we don't run r²SCAN's linear response on magnets.", "The remaining notes are on the crystal's structure and ground state.", "r²SCAN can give a metal moments that are too large, or that the real one lacks, and can choose the wrong order.", "r²SCAN puts the magnetic metals Cr, Fe and Co too low in energy beside many of their compounds, so this crystal's energy above the hull may be too high."], "caution": "Some of these results are doubtful; see the notes after them.", "structure": {"cell": {"a": 6.636}, "sites": [["Mo", "12d", 0.125, 0.2028, 0.4528], ["Co", "8c", 0.071, 0.071, 0.071], ["N", "4a", 0.375, 0.375, 0.375]], "relaxed_in": "r²SCAN", "starting_structure": "a measured one from the Crystallography Open Database"}, "values": {"resistivity_300K_microohm_cm": null}, "ground_state": {"method": "r²SCAN", "program": "dft", "energy_above_hull_meV_per_atom": 35, "magnetic_order": "ferromagnetic"}, "notes_on_the_results": {"notes": ["No value is given. PBEsol loses or turns 43% of its moments, so the response would be of another state than the ground state's. Either state may be the real one.", "The run's numbers follow all the same. They may be far off.", "The DFT code relaxed the crystal again in PBEsol, starting from the ground state's magnetic order, where its volume is 2.8% smaller. The moments within its atoms' spheres are 44% below the ground state's, and its net moment is 1.83 μB per formula unit, against the ground state's 2.97. Linear response gave its harmonic phonons and their coupling to each spin's electrons, on a mesh that stands for a supercell 11 Å wide.", "With the spins held as they came out, the Boltzmann equation gives a perfect crystal 183 μΩ cm from phonons at 300 K. The mean free path, weighted by the current, is 2.84 nm. That is so short that a real crystal's resistivity would begin to saturate.", "Carriers, in PBEsol: those of the majority spin have a plasma energy of 1.21 eV and 0.20 states per eV per atom, with λ = 0.28 and λ_tr = 0.28. Those of the minority have a plasma energy of 1.02 eV and 0.67 states per eV per atom, with λ = 0.83 and λ_tr = 0.85. λ_tr counts each collision by how much it turns the current.", "By Ziman's formula, each spin's conductivity goes as its plasma energy squared over λ_tr. If only phonons scatter, and no collision flips a spin, the current's spin polarisation is then +63%.", "By Drude's formula, the resistivity is scaled from the plasma energies on the Fermi surface's mesh to the converged ones. On half as many points along each axis of that mesh, it differs by 10%. For a spin that carries much of the current, the density of states on the mesh for the Fermi surface is 8% below the converged one, so λ is probably about as much too low. The phonons' own mesh wasn't refined. At q = (0.5, 0, 0) and q = (0.5, 0.5, 0.5) in the reciprocal axes of the cell that is given, where a distortion would double the primitive cell, the phonons are merely interpolated, so an instability there could be missed."], "on_the_method": {"known_error": "It leaves out magnons and disorder of the spins, and in our tests it gave 0.24 to 0.79 times the measured resistivities of seven magnets that are ordered at 300 K, and Fe's current a polarisation of 21%, against 77% measured in a film (arXiv:2412.20531). Those runs had passed the checks that this one failed."}}, "run_times": {"this_property": ["PBEsol single point (24 atoms, 32 k-points, spin-polarised): 22 s on 4 vCPUs (Intel Xeon).", "PBEsol single point (24 atoms, 500 k-points, spin-polarised): 16 s on 16 vCPUs (AMD EPYC).", "PBEsol relaxation (24 atoms, 128 k-points, spin-polarised, 5 steps): 22 s on 16 vCPUs (AMD EPYC).", "PBEsol DFPT electron–phonon coupling with its ground state and Boltzmann resistivity (24 atoms, 108 k-points, 4-point q-mesh, 2,048-point fine k- and q-mesh, spin-polarised): 2.4 h on 60 vCPUs (Intel Xeon).", "Together these used 147 vCPU-hours."]}}